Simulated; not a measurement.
{"formula": "Cd4MnTe5", "space_group": "I-4", "property": "magnetic ground state among collinear orders", "method": {"name": "r²SCAN+rVV10", "program": "dft", "known_error": "On insulators without a U in our tests, it told rightly whether a magnet has a net moment or is an antiferromagnet in 124 of 135, missed measured ordered moments by 0.4 μB on average, and gave an order to 9 of 22 that really have none. Its competing phases and elements may have used any of our builds. Put on one zero, their energies agreed within 0.13 meV per atom in nine of ten, but about one magnetic run in fifty ended in another state."}, "notes": ["The moments are spins alone, and a site's is that within a sphere whose radius is about 0.4 of its atom's shortest bond.", "The values with spin–orbit coupling rest on a further run, with no atom moved and the spins started along c. All the others leave it out.", "Without a U, the gap in r²SCAN+rVV10 of a compound with moments on an open d shell can be several times too narrow.", "With spin–orbit coupling a gap in r²SCAN+rVV10 is usually too narrow, so it needn't be nearer the real one than the gap without."], "caution": "Some of these results are doubtful; see the notes after them.", "structure": {"cell": {"a": 10.23, "c": 6.471}, "sites": [["Cd", "8g", 0.1003, 0.2981, 0.5006], ["Mn", "2a", 0, 0, 0], ["Te", "2c", 0, 0.5, 0.25], ["Te", "8g", 0.0969, 0.8051, 0.7582]], "relaxed_in": "r²SCAN+rVV10", "starting_structure": "a calculated one from the Materials Project"}, "values": {"magnetic_order": "antiferromagnetic", "kind_of_order_is_decided_in_this_method": true, "net_moment_μB_per_formula_unit": 0.0, "site_moments_μB": {"Mn": [4.37, -4.37]}, "with_spin_orbit": {"sizes_of_spin_moments_μB": {"Mn": 4.37}}, "without_it_on_the_same_k_points": {"sizes_of_spin_moments_μB": {"Mn": 4.37}}, "list_of_orders": [{"order": "the ground state's order (spins opposed in none of the Mn–Mn pairs at 6.47 Å and all at 7.92 Å)", "energy_meV_per_magnetic_atom": -5.6}, {"order": "spins opposed in none of the Mn–Mn pairs at 6.47 Å and half at 7.92 Å", "energy_meV_per_magnetic_atom": -4.1}, {"order": "spins opposed in all of the Mn–Mn pairs at 6.47 Å and half at 7.92 Å", "energy_meV_per_magnetic_atom": -3.8}, {"order": "parallel spins", "energy_meV_per_magnetic_atom": 0}]}, "ground_state": {"method": "r²SCAN+rVV10", "program": "dft", "energy_above_hull_meV_per_atom": 7}, "notes_on_the_results": {"notes": ["By their coarse meshes of k-points, the list's energies can be several meV off.", "Spins are parallel out to 6.47 Å, and opposed in all of the Mn–Mn pairs at 7.92 Å and in none at 10.23 Å. The spins form alternating (100) layers, 5.1 Å apart. With its spins parallel, the net moment is 5.00 μB per formula unit, which counts the spin outside the spheres too.", "This is the lowest state found from four collinear starts. The list's distances and energies, per Mn, are from rougher runs with fewer k-points, on the structure relaxed from parallel spins. With the full k-points, and relaxed only where that promised a gain, this state lies 5.2 meV per Mn below parallel spins. Relaxing this order promised next to no gain, so its structure is the one to which the parallel start relaxed.", "The ground state's band edges weren't searched for again with spin–orbit coupling, so its gap with that may be too wide."]}}